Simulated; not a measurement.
{"subject": "A step of wet etching: the Si–O bond of Si(CH₂NH₂)(OH)₂–OSiH₃, attacked in water by HF with H₃O⁺, with 3 further water molecules", "context": "The cluster is a free molecule that stands for one site of a low-k film or a silane's monolayer, with no lattice to hold it. The etchant is met in acidified HF. Clusters and etchants are crossed systematically, so this needn't be a workable etch, and one step's rate isn't a film's etch rate.", "cluster_smiles": "NC[Si:1](O)(O)[O:2][SiH3]", "etchant_smiles": "[FH:3].[OH3+]", "numbered_atoms": "1 is the centre, 2 leaves it, and 3 or an atom like it attacks. Protons on N, O, S and halogens are free to move, so the names are of the starting forms.", "total_charge": 1, "method": {"search": "A learned potential (OrbMol-v2), with a correction for the solvent that we fitted to DFT, searched at random for the complexes, intermediates and saddles, with protons passing directly or by way of the other molecules. It kept only paths on which the named etchant breaks the named bond, though a water may bind the centre too, and which leave the cluster's other bonds whole. So an attack by another of the molecules, on another bond or on a capping group may be faster. Most of that search ran on a quicker network that we taught to copy the potential, which then refined the lowest. All structures are closed shells, so no path by way of radicals, or of the solid's own electrons and holes, was searched.", "structures_and_vibrations": "B3LYP-D4 in PySCF, in a C-PCM continuum of water with SMD's radii (but at least 2 Å for metals), then converged the lowest candidates, followed each saddle downhill to both its ends by relaxations in short steps, and gave the vibrations, by differences of its forces. Its basis is def2-SVP on H to F, and def2-TZVP on heavier atoms without the main groups' f functions, with diffuse functions on N, chalcogens and halogens. Every structure, vibration and energy here is from DFT or beyond. ", "energies": "Final energies are single points by PySCF, in the def2-TZVPD basis with density fitting, in SMD's continuum of water at 25 °C, with SMD18's radii for Br and I and at least 2 Å for each metal. Elements past Kr have def2's scalar-relativistic core potentials, and there is no other relativity, no spin–orbit coupling and no counterpoise correction. The second continuum is C-PCM, with 1.2 times the van der Waals radii (1.32 Å for H, and at least 2.4 Å for metals) and no surface tensions. The values in a vacuum are on the same structures. There most ions with two or more negative charges don't bind their last electrons, which only the basis holds in. CCSD(T) is a composite estimate of its basis limit in a vacuum, with ωB97M-V's solvation energy added: Hartree–Fock in quadruple zeta, MP2's correlation extrapolated from triple and quadruple zeta (both by PySCF), and Psi4's DLPNO-CCSD(T) less its local MP2 in triple zeta, with its normal cut-offs, but for a tight one on pairs and looser ones on triples. The bases are jun-cc-pV(n+d)Z for H, B to F and Al to Cl, cc-pwCVnZ for the d block, and aug-cc-pwCVnZ less its highest diffuse shell for the heavier p block, with core potentials from Cu on. The d block's outer cores and the heavier p block's d shells are correlated, and other cores are frozen. On 14 small reactions of ours, the local approximation was 0.014 eV (0.6% of their mean size) from canonical CCSD(T) on average, and at most 0.04 eV (3%), and bound every complex a little too weakly.", "charges_and_bond_orders": "Charges, Wiberg's bond orders (both in intrinsic atomic orbitals) and frontier levels are ωB97M-V's in SMD. Atoms are numbered by their lines in that point's own structure, and angles are in degrees.", "free_energies": "A free energy adds to each method's energy the zero-point and thermal terms of a rigid rotor and harmonic oscillator, with Grimme's free-rotor entropy for soft modes, at 1 mol/L. Each state is the lowest arrangement that was found for it, with no symmetry number or entropy of conformers, so values are for one bond. Changes of conformer and of hydrogen bonds, the moves of protons away from an intermediate's centre or within the reactants' and products' complexes, and a metal's uptake of water are all taken to be fast.", "barriers_and_rates": "The barrier is the largest rise in free energy along the path, from the separate reactants, their complex, or any intermediate that is reached before that rise's top. B3LYP-D4, with estimated thermal terms, judges which minima off the path are so reached. But where such a minimum seemed deep enough to raise the barrier, and its way in lay within about 30 kJ/mol of that top, ωB97M-V at 25 °C settles it for all methods. Every method's barrier is along the path that is lowest by ωB97M-V, which needn't be its own lowest. Rates are Eyring's, with no tunnelling or recrossing. The continuum is that of pure water at 25 °C at every temperature, which is a rough stand-in for a hot or concentrated bath, and its own entropy is counted in the energy. Bringing molecules together costs a gas's entropy here, so a barrier from the separate reactants probably grows too fast with temperature, by roughly 15 kJ/mol in 100 K, and these rates give no reliable activation energy."}, "known_errors": "These calculations missed their check against measurements, in every method. On 31 measured rates of molecules in water, ωB97M-V's barriers are 13 kJ/mol (17%) off on average, which is over a hundredfold in rate. It orders 49 of 53 clearly different pairs of molecules' rates rightly, but its differences are about as far off as the measured ones are large. Against 19 etch rates of Si, Ge and their compounds, each taken as one site's barrier, it's 27 kJ/mol (30%) off, and orders only 16 of 21 clear pairs rightly, so it doesn't predict selectivities. Its 22 activation energies are 30 kJ/mol (51%) too low on average. No molecule tested an oxidation, fluoride's attack on Si, or any bond of Si or Ge but Si–O, and nothing tested HfO₂, ZrO₂, a low-k film or any III–V compound but AlN. For Si–O bonds, ωB97M-V's barriers are 13 kJ/mol (19%) too high on average for four methylsiloxanes with H₃O⁺ and OH⁻, but 30 (30%) too low against six etch rates of silica. In our own tests, three new searches in place of the one, with an earlier and less thorough way of following them up, moved 102 barriers by 4 kJ/mol (6%) on average, 13 of them by over 10, and by at most 26. Converging and vibrating the structures again in a triple-zeta basis on every atom moved 21 smaller cases' barriers by 1.2 kJ/mol (1.4%) on average, and by at most 4. The forces leave out the grid's response. Adding it, on a finer grid, moved 34 structures' free energies by 0.3 kJ/mol on average (0.4% of a typical barrier), and by at most 3.", "separate_reactants": {"about": "The zero of every level is the cluster alone at 1 mol/L, and the etchant together with its waters at 1 mol/L, each in the continuum. That leaves out the coming together of HF and H₃O⁺ from a dilute bath, whose free energy is +21 kJ/mol by ωB97M-V at 1 mol/L, from three waters round each.", "cluster": {"centre": "Si3", "centre's_charge": 1.85, "centre's_neighbours": [{"atoms": "Si3–O6", "group": "O(Si), which leaves", "length_ang": 1.633, "bond_order": 0.72, "charge": -1.02, "hydrogen_bonds_accepted": 0}, {"atoms": "Si3–C2", "group": "CH₂(N)", "length_ang": 1.858, "bond_order": 0.77, "charge": -0.59, "angle_from_the_leaving_atom": 111}, {"atoms": "Si3–O4", "group": "OH", "length_ang": 1.651, "bond_order": 0.74, "charge": -0.92, "hydrogen_bonds_accepted": 0, "angle_from_the_leaving_atom": 104}, {"atoms": "Si3–O5", "group": "OH", "length_ang": 1.643, "bond_order": 0.77, "charge": -0.91, "hydrogen_bonds_accepted": 0, "angle_from_the_leaving_atom": 110}], "highest_filled_eV": -9.323, "lowest_empty_eV": 0.763}, "etchant_with_its_waters": {"molecules": "HF + H₃O⁺ + 3 H₂O", "highest_filled_eV": -12.274, "imaginary_modes_counted_as_real_per_cm": ["30i"]}}, "mechanism": "associative: the centre takes a new group, and the bond breaks afterwards", "lowest_path_found": [{"point": "the reactants' complex", "molecules": "Si₂CH₁₀NO₃⁺ + HF + 4 H₂O", "free_energy_at_25_C_kJ_per_mol": {"ωB97M-V": -51.3, "PBE0-D3(BJ)": -51.1, "r²SCAN-D4": -51.2, "LC-ωPBE-D3(BJ)": -49.4, "ωB97M-V in C-PCM": -56.4}, "energy_without_thermal_terms_by_ωB97M-V_kJ_per_mol": -125.9, "centre": "Si3", "centre's_charge": 1.84, "centre's_neighbours": [{"atoms": "Si3–O6", "group": "O(Si), which leaves", "length_ang": 1.636, "bond_order": 0.71, "charge": -1.01, "hydrogen_bonds_accepted": 1}, {"atoms": "Si3–C2", "group": "CH₂(N)", "length_ang": 1.881, "bond_order": 0.72, "charge": -0.6, "angle_from_the_leaving_atom": 104}, {"atoms": "Si3–O4", "group": "OH", "length_ang": 1.636, "bond_order": 0.77, "charge": -0.91, "hydrogen_bonds_accepted": 0, "angle_from_the_leaving_atom": 108}, {"atoms": "Si3–O5", "group": "OH", "length_ang": 1.626, "bond_order": 0.79, "charge": -0.92, "hydrogen_bonds_accepted": 0, "angle_from_the_leaving_atom": 112}]}, {"point": "saddle 1", "what": "Between the two ends of its descents, Si3–F8 forms.", "unstable_mode_per_cm": "147i", "that_mode_mostly_changes": ["Si3–F8"], "free_energy_at_25_C_kJ_per_mol": {"ωB97M-V": -24.8, "PBE0-D3(BJ)": -23.6, "r²SCAN-D4": -29.5, "LC-ωPBE-D3(BJ)": -23.8, "ωB97M-V in C-PCM": -25.6}, "energy_without_thermal_terms_by_ωB97M-V_kJ_per_mol": -111.7, "centre": "Si3", "centre's_charge": 1.81, "centre's_neighbours": [{"atoms": "Si3–O6", "group": "O(Si), which leaves", "length_ang": 1.661, "bond_order": 0.67, "charge": -1.02, "hydrogen_bonds_accepted": 0}, {"atoms": "Si3–C2", "group": "CH₂(N)", "length_ang": 1.888, "bond_order": 0.73, "charge": -0.57, "angle_from_the_leaving_atom": 100}, {"atoms": "Si3–O4", "group": "OH", "length_ang": 1.666, "bond_order": 0.72, "charge": -0.87, "hydrogen_bonds_accepted": 1, "angle_from_the_leaving_atom": 98}, {"atoms": "Si3–O5", "group": "OH", "length_ang": 1.664, "bond_order": 0.71, "charge": -0.87, "hydrogen_bonds_accepted": 1, "angle_from_the_leaving_atom": 98}, {"atoms": "Si3–F8", "group": "F", "length_ang": 2.199, "bond_order": 0.22, "charge": -0.69, "hydrogen_bonds_accepted": 1, "angle_from_the_leaving_atom": 177}]}, {"point": "intermediate 1", "what": "an adduct", "molecules": "Si₂CH₁₀NO₃F + H₃O⁺ + 3 H₂O", "free_energy_at_25_C_kJ_per_mol": {"ωB97M-V": -42.7, "PBE0-D3(BJ)": -40.0, "r²SCAN-D4": -46.2, "LC-ωPBE-D3(BJ)": -38.9, "ωB97M-V in C-PCM": -49.2}, "energy_without_thermal_terms_by_ωB97M-V_kJ_per_mol": -129.5, "centre": "Si3", "centre's_charge": 1.82, "centre's_neighbours": [{"atoms": "Si3–O6", "group": "O(Si), which leaves", "length_ang": 1.666, "bond_order": 0.7, "charge": -1.02, "hydrogen_bonds_accepted": 0}, {"atoms": "Si3–C2", "group": "CH₂(N)", "length_ang": 1.903, "bond_order": 0.7, "charge": -0.57, "angle_from_the_leaving_atom": 120}, {"atoms": "Si3–O4", "group": "OH", "length_ang": 1.786, "bond_order": 0.52, "charge": -0.84, "hydrogen_bonds_accepted": 1, "angle_from_the_leaving_atom": 91}, {"atoms": "Si3–O5", "group": "OH", "length_ang": 1.689, "bond_order": 0.69, "charge": -0.87, "hydrogen_bonds_accepted": 1, "angle_from_the_leaving_atom": 118}, {"atoms": "Si3–F8", "group": "F", "length_ang": 1.771, "bond_order": 0.45, "charge": -0.65, "hydrogen_bonds_accepted": 0, "angle_from_the_leaving_atom": 90}]}, {"point": "saddle 2", "what": "Between the two ends of its descents, H31 moves from O12 to O6.", "unstable_mode_per_cm": "548i", "that_mode_mostly_changes": ["O6–H31", "O12–H31"], "free_energy_at_25_C_kJ_per_mol": {"ωB97M-V": -41.3, "PBE0-D3(BJ)": -39.1, "r²SCAN-D4": -45.1, "LC-ωPBE-D3(BJ)": -41.1, "ωB97M-V in C-PCM": -46.6}, "energy_without_thermal_terms_by_ωB97M-V_kJ_per_mol": -120.7, "note": "By ωB97M-V, with the thermal terms, it lies under a neighbouring minimum, and so is no barrier from that side.", "centre": "Si3", "centre's_charge": 1.83, "centre's_neighbours": [{"atoms": "Si3–O6", "group": "O(Si), which leaves", "length_ang": 1.866, "bond_order": 0.42, "charge": -0.93, "hydrogen_bonds_accepted": 1}, {"atoms": "Si3–C2", "group": "CH₂(N)", "length_ang": 1.899, "bond_order": 0.7, "charge": -0.58, "angle_from_the_leaving_atom": 88}, {"atoms": "Si3–O4", "group": "OH", "length_ang": 1.668, "bond_order": 0.72, "charge": -0.89, "hydrogen_bonds_accepted": 0, "angle_from_the_leaving_atom": 87}, {"atoms": "Si3–O5", "group": "OH", "length_ang": 1.677, "bond_order": 0.7, "charge": -0.87, "hydrogen_bonds_accepted": 1, "angle_from_the_leaving_atom": 90}, {"atoms": "Si3–F8", "group": "F", "length_ang": 1.714, "bond_order": 0.49, "charge": -0.65, "hydrogen_bonds_accepted": 0, "angle_from_the_leaving_atom": 179}], "other_changing_bonds": [{"atoms": "O6–H31", "length_ang": 1.23, "bond_order": 0.39}, {"atoms": "O12–H31", "length_ang": 1.186, "bond_order": 0.44}]}, {"point": "intermediate 2", "what": "an adduct", "molecules": "Si₂CH₁₁NO₃F⁺ + 4 H₂O", "free_energy_at_25_C_kJ_per_mol": {"ωB97M-V": -39.2, "PBE0-D3(BJ)": -33.3, "r²SCAN-D4": -36.2, "LC-ωPBE-D3(BJ)": -35.4, "ωB97M-V in C-PCM": -45.7}, "energy_without_thermal_terms_by_ωB97M-V_kJ_per_mol": -124.3, "centre": "Si3", "centre's_charge": 1.84, "centre's_neighbours": [{"atoms": "Si3–O6", "group": "OH(Si), which leaves", "length_ang": 2.006, "bond_order": 0.32, "charge": -0.86, "hydrogen_bonds_accepted": 0}, {"atoms": "Si3–C2", "group": "CH₂(N)", "length_ang": 1.895, "bond_order": 0.72, "charge": -0.59, "angle_from_the_leaving_atom": 91}, {"atoms": "Si3–O4", "group": "OH", "length_ang": 1.653, "bond_order": 0.74, "charge": -0.88, "hydrogen_bonds_accepted": 1, "angle_from_the_leaving_atom": 89}, {"atoms": "Si3–O5", "group": "OH", "length_ang": 1.662, "bond_order": 0.73, "charge": -0.89, "hydrogen_bonds_accepted": 0, "angle_from_the_leaving_atom": 81}, {"atoms": "Si3–F8", "group": "F", "length_ang": 1.689, "bond_order": 0.52, "charge": -0.64, "hydrogen_bonds_accepted": 0, "angle_from_the_leaving_atom": 176}]}, {"point": "saddle 3", "what": "Between the two ends of its descents, Si3–O6 breaks.", "unstable_mode_per_cm": "129i", "that_mode_mostly_changes": ["Si3–O6"], "free_energy_at_25_C_kJ_per_mol": {"ωB97M-V": -39.1, "PBE0-D3(BJ)": -31.7, "r²SCAN-D4": -34.4, "LC-ωPBE-D3(BJ)": -32.5, "ωB97M-V in C-PCM": -47.7}, "energy_without_thermal_terms_by_ωB97M-V_kJ_per_mol": -122.4, "centre": "Si3", "centre's_charge": 1.86, "centre's_neighbours": [{"atoms": "Si3–O6", "group": "OH(Si), which leaves", "length_ang": 2.261, "bond_order": 0.21, "charge": -0.88, "hydrogen_bonds_accepted": 0}, {"atoms": "Si3–C2", "group": "CH₂(N)", "length_ang": 1.886, "bond_order": 0.74, "charge": -0.59, "angle_from_the_leaving_atom": 87}, {"atoms": "Si3–O4", "group": "OH", "length_ang": 1.637, "bond_order": 0.76, "charge": -0.89, "hydrogen_bonds_accepted": 1, "angle_from_the_leaving_atom": 86}, {"atoms": "Si3–O5", "group": "OH", "length_ang": 1.649, "bond_order": 0.74, "charge": -0.89, "hydrogen_bonds_accepted": 0, "angle_from_the_leaving_atom": 78}, {"atoms": "Si3–F8", "group": "F", "length_ang": 1.659, "bond_order": 0.56, "charge": -0.62, "hydrogen_bonds_accepted": 0, "angle_from_the_leaving_atom": 176}]}, {"point": "the products' complex", "molecules": "SiCH₇NO₂F⁺ + SiH₄O + 4 H₂O", "free_energy_at_25_C_kJ_per_mol": {"ωB97M-V": -61.1, "PBE0-D3(BJ)": -60.8, "r²SCAN-D4": -60.3, "LC-ωPBE-D3(BJ)": -55.2, "ωB97M-V in C-PCM": -69.1}, "energy_without_thermal_terms_by_ωB97M-V_kJ_per_mol": -142.2, "centre": "Si3", "centre's_charge": 1.9, "centre's_neighbours": [{"atoms": "Si3–O6", "group": "OH(Si), which leaves", "length_ang": 3.806, "bond_order": 0, "charge": -0.91, "hydrogen_bonds_accepted": 1}, {"atoms": "Si3–C2", "group": "CH₂(N)", "length_ang": 1.872, "bond_order": 0.75, "charge": -0.6}, {"atoms": "Si3–O4", "group": "OH", "length_ang": 1.614, "bond_order": 0.82, "charge": -0.91, "hydrogen_bonds_accepted": 0}, {"atoms": "Si3–O5", "group": "OH", "length_ang": 1.626, "bond_order": 0.79, "charge": -0.91, "hydrogen_bonds_accepted": 1}, {"atoms": "Si3–F8", "group": "F", "length_ang": 1.619, "bond_order": 0.61, "charge": -0.59, "hydrogen_bonds_accepted": 0}]}], "barrier": {"at_25_C_kJ_per_mol": {"ωB97M-V": 26.4, "PBE0-D3(BJ)": 27.5, "r²SCAN-D4": 21.7, "LC-ωPBE-D3(BJ)": 25.6, "ωB97M-V in C-PCM": 30.8}, "range_over_the_methods_kJ_per_mol": 9.1, "that_range_as_percent_of_ωB97M-V's_barrier": 34, "by_ωB97M-V_it_runs": "from the reactants' complex to saddle 1", "its_parts_by_ωB97M-V_kJ_per_mol": {"energy_in_a_vacuum": 20.6, "the_continuum": -6.4, "zero_point_energy": 6.4, "thermal_enthalpy": -5.2, "minus_T_times_entropy": 11.0}, "the_same_rise_by_the_structures'_B3LYP-D4_kJ_per_mol": 36.0}, "rates": [{"celsius": 25, "barrier_by_ωB97M-V_kJ_per_mol": 26.4, "log10_of_the_rate_per_second_with_1_mol_per_L_of_etchant_with_its_parts_together": {"ωB97M-V": 8.2, "PBE0-D3(BJ)": 8.0, "r²SCAN-D4": 9.0, "LC-ωPBE-D3(BJ)": 8.3, "ωB97M-V in C-PCM": 7.4}}, {"celsius": 80, "barrier_by_ωB97M-V_kJ_per_mol": 28.2, "log10_of_the_rate_per_second_with_1_mol_per_L_of_etchant_with_its_parts_together": {"ωB97M-V": 8.7, "PBE0-D3(BJ)": 8.5, "r²SCAN-D4": 9.4, "LC-ωPBE-D3(BJ)": 8.8, "ωB97M-V in C-PCM": 8.0}}], "other_minima": [{"point": "intermediate 3", "what": "an adduct", "molecules": "Si₂CH₁₁NO₃F⁺ + 4 H₂O", "free_energy_at_25_C_kJ_per_mol": {"ωB97M-V": -57.0, "PBE0-D3(BJ)": -49.9, "r²SCAN-D4": -53.6, "LC-ωPBE-D3(BJ)": -52.8, "ωB97M-V in C-PCM": -65.4}, "energy_without_thermal_terms_by_ωB97M-V_kJ_per_mol": -139.3, "centre": "Si3", "centre's_charge": 1.84, "centre's_neighbours": [{"atoms": "Si3–O6", "group": "O(Si), which leaves", "length_ang": 1.647, "bond_order": 0.71, "charge": -1.02, "hydrogen_bonds_accepted": 0}, {"atoms": "Si3–C2", "group": "CH₂(N)", "length_ang": 1.891, "bond_order": 0.73, "charge": -0.58, "angle_from_the_leaving_atom": 119}, {"atoms": "Si3–O4", "group": "OH₂", "length_ang": 1.976, "bond_order": 0.35, "charge": -0.71, "hydrogen_bonds_accepted": 0, "angle_from_the_leaving_atom": 85}, {"atoms": "Si3–O5", "group": "OH", "length_ang": 1.664, "bond_order": 0.72, "charge": -0.86, "hydrogen_bonds_accepted": 1, "angle_from_the_leaving_atom": 118}, {"atoms": "Si3–F8", "group": "F", "length_ang": 1.693, "bond_order": 0.51, "charge": -0.63, "hydrogen_bonds_accepted": 0, "angle_from_the_leaving_atom": 95}]}], "ways_into_side_wells": [{"from": "intermediate 1", "to": "intermediate 3", "point": "saddle 4", "what": "Between the two ends of its descents, H24 moves from O11 to O5.", "unstable_mode_per_cm": "494i", "that_mode_mostly_changes": ["O5–H24", "O11–H24"], "free_energy_at_25_C_kJ_per_mol": {"ωB97M-V": -49.6, "PBE0-D3(BJ)": -46.0, "r²SCAN-D4": -53.4, "LC-ωPBE-D3(BJ)": -47.2, "ωB97M-V in C-PCM": -55.9}, "energy_without_thermal_terms_by_ωB97M-V_kJ_per_mol": -127.7, "note": "By ωB97M-V, with the thermal terms, it lies under a neighbouring minimum, and so is no barrier from that side.", "centre": "Si3", "centre's_charge": 1.82, "centre's_neighbours": [{"atoms": "Si3–O6", "group": "O(Si), which leaves", "length_ang": 1.662, "bond_order": 0.71, "charge": -1.01, "hydrogen_bonds_accepted": 0}, {"atoms": "Si3–C2", "group": "CH₂(N)", "length_ang": 1.901, "bond_order": 0.71, "charge": -0.57, "angle_from_the_leaving_atom": 122}, {"atoms": "Si3–O4", "group": "OH", "length_ang": 1.69, "bond_order": 0.68, "charge": -0.86, "hydrogen_bonds_accepted": 2, "angle_from_the_leaving_atom": 119}, {"atoms": "Si3–O5", "group": "OH", "length_ang": 1.811, "bond_order": 0.48, "charge": -0.8, "hydrogen_bonds_accepted": 1, "angle_from_the_leaving_atom": 89}, {"atoms": "Si3–F8", "group": "F", "length_ang": 1.749, "bond_order": 0.46, "charge": -0.64, "hydrogen_bonds_accepted": 0, "angle_from_the_leaving_atom": 91}], "other_changing_bonds": [{"atoms": "O5–H24", "length_ang": 1.245, "bond_order": 0.39}, {"atoms": "O11–H24", "length_ang": 1.175, "bond_order": 0.45}]}], "net_reaction": {"about": "That bond's reaction with the neutral reagent, between separate molecules in the continuum with no explicit water, each at 1 mol/L but for water, which is pure. Against eight measured equilibria, ωB97M-V's net reactions are 28 kJ/mol (109%) too favourable for the four in which HF replaces a borate's OH, and 6 (47%) off on average for the rest. Against the NBS tables (Wagman et al., J. Phys. Chem. Ref. Data 11, Suppl. 2, 1982), ωB97M-V in SMD hydrates a lone HF 14 kJ/mol (43%) too weakly, and a water 4 kJ/mol (16%) too strongly, which by itself makes the side with HF too high.", "smiles": "F + NC[Si](O)(O)O[SiH3] >> NC[Si](O)(O)F + O[SiH3]", "free_energy_at_25_C_kJ_per_mol": {"ωB97M-V": -30.9, "PBE0-D3(BJ)": -29.4, "r²SCAN-D4": -33.8, "LC-ωPBE-D3(BJ)": -28.0, "CCSD(T)": -29.2, "ωB97M-V in C-PCM": -27.1}, "energy_without_thermal_terms_by_ωB97M-V_kJ_per_mol": -24.1}, "other_saddles_or_held_points": {"about": "These are the structures' own B3LYP-D4 energies, with no thermal terms, above the reactants' complex. None is on the paths above.", "list": [{"between": ["the products' complex", "intermediate 1"], "is_a_saddle": true, "energy_kJ_per_mol": 39.2, "changing_bonds_ang": ["Si–O 2.00", "O–H 1.19", "O–H 1.23"]}, {"between": ["the reactants' complex", "intermediate 3"], "is_a_saddle": true, "energy_kJ_per_mol": 43.8, "changing_bonds_ang": ["Si–F 1.95", "O–H 1.99", "F–H 1.47", "O–H 1.03"]}]}, "starts_in_the_search": 11478, "series": ["Si(OH)₂R–OSiH₃, in which what changes is the group R on the centre", "Si(CH₂NH₂)(OH)₂–OSiH₃ with each etchant"], "structures_ang": {"the separate cluster": ["N -1.059 0.632 -1.532", "C 0.267 1.079 -1.071", "Si 1.018 -0.174 0.078", "O 1.185 -1.661 -0.619", "O 2.465 0.431 0.565", "O 0.057 -0.453 1.368", "Si -1.498 -0.588 1.896", "H -1.496 1.349 -2.113", "H -0.977 -0.198 -2.120", "H 0.977 1.313 -1.890", "H 0.149 2.013 -0.495", "H 1.740 -1.738 -1.410", "H 3.045 -0.106 1.126", "H -2.243 -1.572 1.075", "H -2.178 0.728 1.840", "H -1.448 -1.055 3.302"], "the reactants' complex": ["N -1.000 -1.597 1.277", "C -0.815 -1.361 -0.185", "Si 0.798 -0.540 -0.697", "O 2.092 -1.519 -0.484", "O 1.074 0.850 0.099", "O 0.627 -0.292 -2.305", "Si 1.273 -0.651 -3.791", "F 1.737 -1.820 2.254", "O 1.278 0.218 3.419", "O -1.162 0.931 2.509", "O -1.072 2.492 0.253", "O -1.765 1.563 -2.226", "H -1.830 -2.176 1.458", "H -1.131 -0.695 1.794", "H -1.662 -0.750 -0.530", "H -0.885 -2.332 -0.697", "H 2.281 -1.746 0.448", "H -1.422 2.267 -0.646", "H 0.427 0.016 -4.804", "H 2.663 -0.143 -3.868", "H 1.263 -2.118 -3.997", "H 1.566 -0.918 2.760", "H 0.401 0.567 3.103", "H -0.190 -2.075 1.702", "H 1.932 0.904 3.207", "H -1.235 1.571 1.762", "H -1.857 1.163 3.143", "H 0.349 1.522 0.179", "H -0.920 3.450 0.256", "H -1.809 2.224 -2.935", "H -1.006 0.998 -2.461"], "saddle 1": ["N -3.425 -1.332 -0.130", "C -2.869 -0.003 -0.519", "Si -1.030 0.227 -0.157", "O 0.001 0.184 -1.464", "O -0.511 -0.282 1.341", "O -0.995 1.865 0.119", "Si -0.081 3.217 0.009", "F -0.952 -1.938 -0.530", "O 2.680 0.731 -1.584", "O 1.479 -2.819 -0.172", "O 1.929 0.420 2.333", "O 3.030 -0.865 0.397", "H -3.570 -1.403 0.885", "H -4.327 -1.530 -0.581", "H -3.455 0.775 -0.014", "H -3.025 0.113 -1.601", "H 0.070 -0.707 -1.842", "H 2.081 1.373 2.231", "H -0.848 4.344 0.591", "H 0.240 3.527 -1.407", "H 1.192 3.055 0.760", "H 0.532 -2.532 -0.298", "H 2.900 1.652 -1.371", "H -2.730 -2.058 -0.390", "H 1.693 0.686 -1.596", "H 2.397 -1.656 0.195", "H 1.461 -3.501 0.516", "H -0.459 -1.247 1.420", "H 0.990 0.277 2.058", "H 2.641 -0.354 1.200", "H 2.962 -0.220 -0.399"], "intermediate 1": ["N -1.271 -1.334 1.209", "C -0.871 -1.177 -0.222", "Si 0.989 -0.876 -0.494", "O 0.597 0.264 -1.812", "O 1.828 0.324 0.349", "O 1.848 -1.841 -1.546", "Si 2.681 -3.254 -1.401", "F 1.325 -2.002 0.831", "O 0.611 2.655 0.926", "O -1.549 1.354 2.037", "O -2.947 1.725 -0.307", "O -0.643 2.339 -1.352", "H -2.201 -1.757 1.305", "H -1.309 -0.401 1.678", "H -1.499 -0.388 -0.649", "H -1.125 -2.114 -0.742", "H 1.328 0.445 -2.422", "H -2.609 1.617 0.615", "H 3.222 -3.573 -2.745", "H 3.814 -3.128 -0.451", "H 1.798 -4.365 -0.967", "H 1.187 3.379 1.212", "H -0.765 1.908 1.812", "H -0.599 -1.927 1.711", "H 1.190 1.865 0.760", "H -3.570 2.468 -0.271", "H -1.826 1.620 2.926", "H 2.237 -0.006 1.163", "H -1.582 2.107 -1.037", "H -0.172 2.660 -0.523", "H -0.118 1.413 -1.594"], "saddle 2": ["N -1.195 -1.730 1.292", "C -0.783 -1.304 -0.079", "Si 1.055 -0.877 -0.291", "O 2.025 -1.902 -1.181", "O 1.660 0.584 0.265", "O 0.601 -0.079 -1.915", "Si 1.016 -0.576 -3.455", "F 1.486 -1.614 1.195", "O 1.457 1.414 2.840", "O -1.134 0.704 2.675", "O -2.046 2.105 0.509", "O -0.796 1.884 -1.739", "H -2.147 -2.115 1.302", "H -1.181 -0.911 1.944", "H -1.424 -0.459 -0.357", "H -1.017 -2.127 -0.772", "H 2.499 -2.572 -0.667", "H -2.973 1.845 0.398", "H 0.308 0.356 -4.366", "H 2.472 -0.466 -3.692", "H 0.550 -1.956 -3.715", "H 2.006 0.856 3.410", "H -0.192 0.974 2.855", "H -0.565 -2.445 1.673", "H 1.634 1.100 1.918", "H -1.722 1.595 1.295", "H -1.623 0.857 3.497", "H 1.644 1.320 -0.364", "H -1.263 1.941 -0.831", "H -0.239 2.677 -1.821", "H -0.111 0.920 -1.823"], "intermediate 2": ["N -0.288 -1.691 1.597", "C -1.378 -0.676 1.568", "Si -1.108 0.987 0.701", "O -0.997 1.020 -0.948", "O -0.746 2.329 1.611", "O 0.881 0.750 0.809", "Si 1.940 1.782 1.631", "F -2.772 1.272 0.693", "O 1.966 -0.710 -0.934", "O -0.003 -2.583 -1.053", "O 1.226 1.381 -2.555", "O -1.948 -1.186 -2.304", "H -0.529 -2.475 2.216", "H 0.599 -1.299 1.935", "H -2.251 -1.163 1.113", "H -1.648 -0.451 2.611", "H -0.141 1.157 -1.412", "H -1.502 2.862 1.898", "H 3.278 1.184 1.401", "H 1.917 3.146 1.068", "H 1.635 1.774 3.074", "H -0.121 -2.094 0.644", "H 1.837 -0.102 -1.695", "H 1.335 0.119 0.107", "H 1.331 -1.454 -1.079", "H -0.762 -2.188 -1.559", "H 0.069 -3.509 -1.330", "H 1.761 2.184 -2.444", "H 0.987 1.362 -3.495", "H -1.716 -0.343 -1.845", "H -2.854 -1.385 -2.024"], "saddle 3": ["N -0.339 -1.663 1.608", "C -1.452 -0.678 1.630", "Si -1.285 0.959 0.710", "O -1.052 0.929 -0.910", "O -0.822 2.292 1.564", "O 0.952 0.670 0.872", "Si 1.964 1.761 1.638", "F -2.919 1.245 0.679", "O 2.022 -0.797 -0.973", "O -0.038 -2.607 -1.019", "O 1.191 1.455 -2.366", "O -2.022 -1.269 -2.278", "H -0.526 -2.446 2.245", "H 0.548 -1.230 1.893", "H -2.342 -1.189 1.236", "H -1.664 -0.434 2.682", "H -0.182 1.124 -1.337", "H -1.533 2.894 1.833", "H 3.339 1.222 1.487", "H 1.908 3.100 1.012", "H 1.619 1.833 3.073", "H -0.200 -2.069 0.650", "H 1.846 -0.149 -1.687", "H 1.391 0.075 0.170", "H 1.351 -1.510 -1.093", "H -0.781 -2.228 -1.560", "H 0.010 -3.551 -1.234", "H 1.713 2.232 -2.108", "H 0.974 1.593 -3.301", "H -1.745 -0.411 -1.880", "H -1.923 -1.151 -3.235"], "the products' complex": ["N 0.559 1.043 2.247", "C 1.298 -0.250 2.307", "Si 0.879 -1.478 0.957", "O 1.649 -1.101 -0.411", "O -0.727 -1.671 0.793", "O 0.370 2.074 -0.311", "Si 1.425 2.192 -1.578", "F 1.475 -2.869 1.530", "O 0.657 -1.618 -2.863", "O -2.132 1.290 -0.564", "O -2.206 0.313 2.085", "O -1.759 -1.276 -1.615", "H 0.639 1.511 1.312", "H 0.901 1.696 2.962", "H 2.375 -0.031 2.261", "H 1.101 -0.707 3.288", "H 1.304 -1.324 -1.314", "H -1.158 -1.586 -0.108", "H 1.104 1.205 -2.637", "H 1.371 3.552 -2.176", "H 2.786 1.957 -1.046", "H -0.461 0.906 2.407", "H 0.871 -2.475 -3.267", "H -2.908 0.164 2.737", "H -2.073 0.424 -1.025", "H -0.589 1.809 -0.468", "H -2.316 1.048 0.370", "H 0.935 -0.948 -3.508", "H -1.915 -0.574 1.783", "H -0.984 -1.425 -2.208", "H -2.470 -1.850 -1.941"], "intermediate 3": ["N -1.527 -1.370 0.980", "C -1.047 -1.036 -0.393", "Si 0.808 -0.692 -0.529", "O 0.328 0.077 -2.285", "O 1.448 0.773 -0.066", "O 1.759 -1.717 -1.399", "Si 2.776 -2.976 -1.078", "F 1.177 -1.382 0.972", "O 1.256 1.710 2.498", "O -1.359 1.063 2.334", "O -2.295 2.478 0.152", "O -0.971 2.298 -2.201", "H -2.506 -1.680 0.969", "H -1.473 -0.528 1.606", "H -1.639 -0.180 -0.741", "H -1.287 -1.885 -1.051", "H 1.041 0.111 -2.943", "H -3.213 2.188 0.033", "H 3.316 -3.440 -2.377", "H 3.895 -2.540 -0.207", "H 2.045 -4.086 -0.422", "H 1.782 1.160 3.098", "H -0.411 1.312 2.507", "H -0.971 -2.117 1.411", "H 1.441 1.358 1.594", "H -1.968 1.975 0.937", "H -1.836 1.217 3.163", "H 1.417 1.504 -0.699", "H -1.431 2.360 -1.320", "H -0.390 3.074 -2.244", "H -0.167 0.972 -2.299"], "saddle 4": ["N -1.637 -1.826 0.541", "C -0.503 -1.089 1.174", "Si -0.441 0.769 0.773", "O -0.243 1.254 -0.833", "O 1.354 0.706 1.005", "O -0.531 1.924 1.965", "Si -1.750 2.773 2.677", "F -2.178 0.800 0.570", "O 2.002 1.414 -2.420", "O 1.795 -2.618 -1.342", "O 2.847 -0.313 -0.602", "O -0.569 -1.417 -2.077", "H -1.704 -2.795 0.876", "H -1.504 -1.851 -0.489", "H -0.598 -1.201 2.265", "H 0.419 -1.600 0.874", "H -1.069 1.535 -1.256", "H 1.749 1.546 1.287", "H -1.123 3.656 3.690", "H -2.475 3.613 1.691", "H -2.712 1.871 3.356", "H -2.534 -1.361 0.727", "H 1.146 1.430 -1.928", "H 2.127 0.154 0.201", "H 1.785 1.071 -3.301", "H 0.912 -2.292 -1.640", "H 1.610 -3.207 -0.594", "H 2.676 0.269 -1.401", "H 2.490 -1.223 -0.846", "H -0.373 -0.464 -1.988", "H -0.967 -1.526 -2.954"]}, "run_times": ["search by a learned potential (OrbMol-v2) plus a model of solvation (31 atoms): 1,739 s on 32 vCPUs (Intel Xeon).", "convergence of saddles, with the descents to their ends, by B3LYP-D4 in C-PCM water, in PySCF, 6 runs (31 atoms): 569 to 1,039 s each on 8 vCPUs (AMD EPYC, Intel Xeon).", "relaxation of the lowest candidates by B3LYP-D4 in C-PCM water, in PySCF, 6 runs (31 atoms): 105 to 722 s each on 8 vCPUs (AMD EPYC, Intel Xeon).", "vibrations by B3LYP-D4 in C-PCM water, in PySCF, 10 runs (31 atoms): 532 to 1,000 s each on 32 vCPUs (AMD EPYC, Intel Xeon).", "def2-TZVPD single points in PySCF, in four functionals in SMD water, and in ωB97M-V also in C-PCM and a vacuum, 13 runs (31 atoms): 614 to 783 s each on 8 vCPUs (AMD EPYC, Intel Xeon).", "search by a learned potential (OrbMol-v2) plus a model of solvation, 8 runs (12 to 16 atoms): 43 to 392 s each on 16 vCPUs (AMD EPYC, Intel Xeon).", "relaxation of the lowest candidates by B3LYP-D4 in C-PCM water, in PySCF, 11 runs (2 to 16 atoms): 12 to 267 s each on 4 vCPUs (AMD EPYC, Intel Xeon).", "vibrations by B3LYP-D4 in C-PCM water, in PySCF, 2 runs (16 atoms): 150 to 250 s each on 16 vCPUs (AMD EPYC, Intel Xeon).", "def2-TZVPD single points in PySCF, in four functionals in SMD water, and in ωB97M-V also in C-PCM and a vacuum, 7 runs (2 to 16 atoms): 11 to 269 s each on 4 vCPUs (AMD EPYC, Intel Xeon).", "vibrations by B3LYP-D4 in C-PCM water, in PySCF, 5 runs (2 to 15 atoms): 7 to 311 s each on 4 vCPUs (AMD EPYC).", "search by a learned potential (OrbMol-v2) plus a model of solvation, 2 runs (2 to 6 atoms): 11 to 18 s each on 4 vCPUs (AMD EPYC)."]}